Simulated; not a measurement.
{"title": "Diffusion of N through Ni₃Si, as an interstitial", "series": ["Light impurities in Ni₃Si, between the sites", "N in silicides, between the sites"], "method": "Plane-wave PAW DFT in VASP 6.6.1, in a neutral periodic cell of the ideal crystal, of fixed size, with no spin–orbit coupling. The supercells have no spin, though PBEsol tested the guest's main structures for a moment. The learned potentials PET-MAD-S 1.6 and PET-OMat-S 1.0 proposed structures and shaped the optimiser's steps, and give none of the values. r²SCAN relaxed them with quicker settings: a coarse 2×2×2 k-mesh, a smearing of 0.2 eV, a cutoff of 400 eV, and softer PAW datasets, some with fewer semicore shells. Those also gave the guest's force constants, by central differences with the host held still. Its final energies are single points at 500 eV, with the recommended or harder datasets, on a 6×6×6 mesh in the coarse mesh's density (Harris's energy), extrapolated from a smearing of 0.1 eV to none. For those each structure was given any symmetry that it had within 0.1 Å, and stretched to those datasets' lattice, which was relaxed at 800 eV. r²SCAN+rVV10, PBEsol and RPBE gave single points at those structures on the coarse mesh, stretched to each one's own lattice (for r²SCAN+rVV10 only to first order, by the pressure), and take r²SCAN's correction for the mesh and its force constants. Each relaxed its own gases and elements.", "search": "Between them the potentials found 14 forms and tried 81 paths. r²SCAN's runs on those that could matter numbered 11 for single points, 1 for relaxations and 3 for searches for saddles. Each new saddle that converged was followed down to its ends. Twenty random cases were searched again, harder and from another seed but with the same potentials. They gave no path that was over 0.02 eV (1%) lower. The guest may push out a host atom that stays near, but the crystal has no other defect. In a real film, grain boundaries are often much faster than the lattice.", "definitions": "A migration barrier is the highest saddle of the lowest path found on which the guest can travel without end in those directions, over its lowest form. Directions are on the conventional cell's three axes. The diffusivity is a lone interstitial's, from harmonic transition-state theory for each hop found, summed over the crystal's network of them. It counts only the guest's own vibrations, and leaves out the host's, tunnelling, recrossing, expansion, melting and changes of phase. The theory fails where a barrier is under a few kT, and an error of 0.1 eV is 0.75 decades at 400 °C. The activation energy and D₀ are those of the tangent to ln D against 1/kT. The permeability is the interstitials' steady flux times a film's thickness, with 1 bar of each named gas on one side and no guest on the other. It assumes a dilute solution, surfaces in equilibrium with the gases, and that no compound of the guest forms, so under a reactive gas it's only a coefficient, to be scaled down to the guest's real activity. A relaxation volume is the defect's swelling of the crystal at a fixed shape: the rise in the cell's pressure times its volume, over the bulk modulus for an even scaling of the perfect crystal. A free crystal's can differ much where the crystal is anisotropic or its atoms shift under pressure, and a small one even in sign. The strain energy is roughly what the even swelling would release, and hasn't been taken off.", "known_errors": "The main method was set against measurements of B, C, N or O in compounds: 1 of its activation energies was off by 8% (0.17 eV too high). That had too few cases for a verdict. Any other quantity here is unchecked. In tests, a still finer mesh moved barriers by up to 0.04 eV (3%) in eight cases, harder datasets at 600 eV by up to 0.01 eV (1%) in six, and a self-consistent density by as much in five. The fine mesh's own correction can be 0.2 eV (about 10%), so the path that the coarse one chose may not be quite the lowest. The cell's size wasn't tested. Relaxation volumes come from the coarse mesh, and were up to 12% off for five interstitials, and probably about 20% for copper's vacancy, though one doubtful test gave 50%. A hop that seemed to lie well under the highest had only one single point, which can miss its top.", "host": {"name": "Ni₃Si", "structure": "Cu₃Au type", "space_group": "Pm-3m (221)", "r²SCAN lattice constants, Å": [3.466, 3.466, 3.466], "r²SCAN bulk modulus, under a uniform stretch with no relaxation, GPa": 239, "supercell": "108 sites, about 10 Å or more from their images", "formation energy, eV per atom": {"r²SCAN": -0.44, "r²SCAN+rVV10": -0.46, "PBEsol": -0.53, "RPBE": -0.43}, "r²SCAN mean Bader charges, e": {"Ni": -0.16, "Si": 0.47}}, "traps": "In r²SCAN, the Ni vacancy binds this guest by 0.88 eV. In r²SCAN, the Si vacancy binds this guest by 1.14 eV. Such traps lower the effective diffusivity, but not the steady permeation by interstitials.", "values": {"migration barrier in all three dimensions, eV": {"static": {"r²SCAN": 1.2, "r²SCAN+rVV10": 1.21, "PBEsol": 1.35, "RPBE": 1.04}, "with zero-point energies": {"r²SCAN": 1.15, "r²SCAN+rVV10": 1.17, "PBEsol": 1.31, "RPBE": 1.0}}, "agreement": "r²SCAN, r²SCAN+rVV10, PBEsol and RPBE put the lowest static barrier from 1.04 to 1.35 eV, a spread of 26% of r²SCAN's value.", "diffusivity": {"log₁₀ D, with D in m²/s": {"100 °C": {"r²SCAN": -21.5, "r²SCAN+rVV10": -21.7, "PBEsol": -23.6, "RPBE": -19.4}, "400 °C": {"r²SCAN": -14.4, "r²SCAN+rVV10": -14.5, "PBEsol": -15.5, "RPBE": -13.2}, "800 °C": {"r²SCAN": -11.1, "r²SCAN+rVV10": -11.2, "PBEsol": -11.8, "RPBE": -10.4}}, "activation energy at 400 °C, eV": {"r²SCAN": 1.19, "r²SCAN+rVV10": 1.2, "PBEsol": 1.34, "RPBE": 1.03}, "log₁₀ D₀ at 400 °C, with D₀ in m²/s": {"r²SCAN": -5.5, "r²SCAN+rVV10": -5.5, "PBEsol": -5.5, "RPBE": -5.5}}, "log₁₀ of the permeability, in atoms m⁻¹ s⁻¹": {"under N₂": {"100 °C": {"r²SCAN": -24.9, "r²SCAN+rVV10": -24.0, "PBEsol": -22.5, "RPBE": -26.3}, "400 °C": {"r²SCAN": -5.8, "r²SCAN+rVV10": -5.2, "PBEsol": -4.4, "RPBE": -6.5}, "800 °C": {"r²SCAN": 3.2, "r²SCAN+rVV10": 3.5, "PBEsol": 4.0, "RPBE": 2.7}}, "under NH₃ and H₂": {"100 °C": {"r²SCAN": -28.1, "r²SCAN+rVV10": -27.3, "PBEsol": -29.0, "RPBE": -27.4}, "400 °C": {"r²SCAN": -5.0, "r²SCAN+rVV10": -4.5, "PBEsol": -5.5, "RPBE": -4.6}, "800 °C": {"r²SCAN": 5.9, "r²SCAN+rVV10": 6.2, "PBEsol": 5.6, "RPBE": 6.2}}}}, "the lowest form, in r²SCAN": {"form": "The guest lies 1.73 Å from the nearest site, which is one of Ni.", "guest's nearest atoms' distances, Å": {"Ni": [1.8, 1.8, 1.8, 1.8, 1.8, 1.8]}, "guest's Bader charge, e": -1.02, "guest's Bader volume, Å³": 6.5, "quanta of the guest's vibrations, meV": [88, 88, 88], "relaxation volume, Å³": 10.8, "strain energy of the fixed cell, eV": 0.08, "atoms around the guest (x y z from it, Å)": "Ni 0.00 0.00 -1.80; Ni 0.00 -1.80 0.00; Ni -1.80 0.00 0.00; Ni 1.80 0.00 0.00; Ni 0.00 1.80 0.00; Ni 0.00 0.00 1.80; Si -1.81 -1.81 -1.81; Si 1.81 -1.81 -1.81; Si -1.81 1.81 -1.81; Si 1.81 1.81 -1.81; Si -1.81 -1.81 1.81; Si 1.81 -1.81 1.81; Si -1.81 1.81 1.81; Si 1.81 1.81 1.81"}, "the highest saddle for travel in all three dimensions, in r²SCAN": {"on a hop in which": "the guest moves 1.19 Å", "form": "The guest lies 1.25 Å from the nearest site, which is one of Si.", "guest's nearest atoms' distances, Å": {"Si": [1.69], "Ni": [1.77, 1.77, 1.96]}, "guest's Bader charge, e": -1.44, "guest's Bader volume, Å³": 8.6, "quanta of the guest's vibrations across the path, meV": [81, 98], "relaxation volume, Å³": 11.2, "strain energy of the fixed cell, eV": 0.08, "atoms around the guest (x y z from it, Å)": "Si 0.63 -1.43 -0.63; Ni -1.46 0.80 -0.62; Ni 0.62 0.80 1.46; Ni -1.19 -1.00 1.19; Ni 2.20 0.73 -0.47; Ni 0.47 0.73 -2.20; Si 0.54 2.57 -0.54; Ni 2.29 -1.04 1.27; Ni -1.27 -1.04 -2.29; Ni -1.21 2.44 1.21; Ni -1.24 -2.80 -0.52; Ni 0.52 -2.80 1.24; Si -2.99 -1.05 -0.53; Si 0.53 -1.05 2.99; Ni -2.99 0.71 1.26; Ni -1.26 0.71 2.99; Ni 2.24 -1.04 -2.24"}, "path": {"about": "These hops can be repeated without end, with any steps between forms that differ by under 0.35 Å, which are taken to have no barrier and aren't listed. Energies here are r²SCAN's with the quicker settings, which can be 0.1 eV or more off, over form A, which is the lowest. A form with no energy wasn't fully relaxed in DFT, and its shape may be a learned potential's. A is in none of these hops, so the barrier includes their forms' height over it, and reaching them from A may cost more.", "forms": {"A": {"energy, eV": 0.0, "form": "The guest lies 1.73 Å from the nearest site, which is one of Ni.", "guest's nearest atoms' distances, Å": {"Ni": [1.8, 1.8, 1.8, 1.8, 1.8, 1.8]}}, "B": {"energy, eV": null, "form": "The guest lies 1.27 Å from the nearest site, which is one of Si.", "guest's nearest atoms' distances, Å": {"Si": [1.73], "Ni": [1.87, 1.87, 1.87, 1.87]}}, "C": {"energy, eV": null, "form": "The guest lies 1.36 Å from the nearest site, which is one of Si.", "guest's nearest atoms' distances, Å": {"Si": [1.7], "Ni": [1.77, 1.77, 1.77]}}}, "hops": [{"from": "B", "to": "C", "in which": "the guest moves 1.19 Å", "top, eV": 1.09}, {"from": "C", "to": "B", "in which": "the guest moves 1.19 Å", "top, eV": 1.09}, {"from": "B", "to": "B", "top, eV": null, "note": "No saddle was shown to join these forms. The path is a learned potential's or a straight one, which DFT checked only by single points."}]}, "run_times": ["a perfect crystal, relaxed in r²SCAN in VASP, 4 runs (1 to 4 atoms): 64 to 166 s each on 32 vCPUs (AMD EPYC, Intel Xeon).", "a perfect crystal, relaxed in PBEsol in VASP, 3 runs (1 to 4 atoms): 35 to 103 s each on 32 vCPUs (AMD EPYC, Intel Xeon).", "a perfect crystal, relaxed in RPBE in VASP, 3 runs (1 to 4 atoms): 33 to 78 s each on 32 vCPUs (AMD EPYC, Intel Xeon).", "a perfect crystal, relaxed in r²SCAN+rVV10 in VASP, 3 runs (1 to 4 atoms): 77 to 178 s each on 32 vCPUs (AMD EPYC, Intel Xeon).", "a reference gas, relaxed in r²SCAN in VASP, with its vibrations, 3 runs (2 to 4 atoms): 197 to 542 s each on 16 vCPUs (AMD EPYC).", "a reference gas, relaxed in PBEsol in VASP, with its vibrations, 3 runs (2 to 4 atoms): 131 to 211 s each on 16 vCPUs (AMD EPYC).", "a reference gas, relaxed in RPBE in VASP, with its vibrations, 3 runs (2 to 4 atoms): 90 to 210 s each on 16 vCPUs (AMD EPYC).", "a reference gas, relaxed in r²SCAN+rVV10 in VASP, with its vibrations, 3 runs (2 to 4 atoms): 550 to 1,448 s each on 16 vCPUs (AMD EPYC).", "single points in r²SCAN and r²SCAN+rVV10 in VASP, with Bader charges by critic2, and r²SCAN's levels on the fine mesh, 3 runs (108 to 109 atoms): 1,891 to 3,450 s each on 32 vCPUs (AMD EPYC).", "a PBEsol single point in VASP, on the coarse mesh, 3 runs (108 to 109 atoms): 542 to 871 s each on 16 vCPUs (AMD EPYC, Intel Xeon).", "a RPBE single point in VASP, on the coarse mesh, 3 runs (108 to 109 atoms): 456 to 798 s each on 16 vCPUs (AMD EPYC, Intel Xeon).", "a search for forms and paths with the learned potential PET-MAD-S 1.6, which only proposes structures (109 atoms): 1,090 s on 8 vCPUs (AMD EPYC).", "a search for forms and paths with the learned potential PET-OMat-S 1.0, which only proposes structures (109 atoms): 819 s on 8 vCPUs (Intel Xeon).", "the choice of the next runs, with any further paths from the learned potential PET-MAD-S 1.6, 5 runs: 2 to 3 s each on 4 vCPUs (AMD EPYC, Intel Xeon).", "a r²SCAN single point in VASP, to screen a proposed structure, 11 runs (109 atoms): 638 to 1,637 s each on 16 vCPUs (AMD EPYC, Intel Xeon).", "a r²SCAN relaxation in VASP, with the guest's force constants (109 atoms): 1,513 s on 32 vCPUs (Intel Xeon).", "a r²SCAN search for a saddle in VASP, with the guest's force constants and a descent to its ends, 2 runs (109 atoms): 2,013 to 5,558 s each on 32 vCPUs (AMD EPYC).", "a r²SCAN search for a saddle in VASP, from an elastic band, with the guest's force constants and a descent to its ends (109 atoms): 7,367 s on 32 vCPUs (AMD EPYC).", "PBEsol single points in VASP, with and without spin, 2 runs (109 atoms): 2,108 to 2,113 s each on 16 vCPUs (AMD EPYC)."]}